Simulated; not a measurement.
{"formula": "Ca2TaN3", "space_group": "Cmc2_1", "property": "lattice thermal conductivity", "of": {"temperature_K": 600}, "method": {"name": "the phonons' Boltzmann equation with three-phonon, four-phonon and isotope scattering, and wave-like tunnelling between branches, on forces from r²SCAN", "program": "The DFT code, phono3py 4.13 and FourPhonon 1.3, with our own scripts for the force constants", "known_error": "In our test of r²SCAN near 300 K on 44 crystals that are bonded in three dimensions, it lay typically 13% above single crystals' measured values and 50% above polycrystals', and one in ten was off by a factor of 2."}, "notes": ["The crystal is taken as perfectly ordered, and any mixing of its elements on one kind of site, as in a solid solution, would usually lower the conductivity, and greatly if their masses differ widely.", "The conductivity is a mean over directions, for the perfect lattice as it is at 0 K, whether or not that survives to this temperature.", "The force constants were fitted to the forces in 118 randomly displaced supercells, with Born charges found by perturbation theory with r²SCAN.", "The strongest bonds set the cubic forces' share, which says little of a loosely held atom.", "The carriers' medians are weighted by the heat that each mode carries, and that of the free path needn't be the product of the other two. These medians follow whichever modes still carry the heat, so more scattering can raise them.", "Branches are counted from the lowest at each wavevector.", "The phonons' mesh has 770 wavevectors, and a listed mode's share of the heat is that of all its equivalent wavevectors together. The modes nearest Γ also stand for the longer waves that the mesh misses, so their shares, and those of the lowest frequencies, depend on the mesh.", "Tunnelling between branches is in the conductivity, and is left out of the shares of the heat and of the medians.", "An element's sites are numbered in the order in which the structure lists them.", "Wavevectors q are in the reciprocal axes of the conventional cell.", "The values leave out spin–orbit coupling.", "The remaining notes are on the crystal's structure and ground state.", "The gap in r²SCAN is typically 20 to 30% too narrow, by our tests.", "With spin–orbit coupling a gap in r²SCAN is usually too narrow, so it needn't be nearer the real one than the gap without."], "structure": {"cell": {"a": 11.34, "b": 6.696, "c": 5.123}, "sites": [["Ca", "8b", 0.1648, 0.1637, 0], ["Ta", "4a", 0, 0.3408, 0.4668], ["N", "4a", 0, 0.3747, 0.0876], ["N", "8b", 0.1428, 0.1914, 0.5249]], "relaxed_in": "r²SCAN", "starting_structure": "a calculated one from the Alexandria database"}, "values": {"conductivity_W_per_m_K": 7.1, "conductivity_by_axis_W_per_m_K": {"a": 5.9, "b": 6.3, "c": 9.1}, "isotopically_pure_conductivity_W_per_m_K": 7.1, "conductivity_in_100_nm_grains_W_per_m_K": 4.7, "conductivity_by_axis_within_one_100_nm_grain_W_per_m_K": {"a": 3.8, "b": 3.9, "c": 6.3}, "frequency_below_which_heat_is_carried_in_100_nm_grains_cm-1": {"50%": 80, "90%": 217}, "percent_of_heat_by_the_lowest_three_branches_in_100_nm_grains": 64, "lattice_thermal_diffusivity_mm2_per_s": 3.0, "isochoric_heat_capacity_MJ_per_m3_K": 2.36, "heat_carriers": {"median_free_path_nm": 39, "median_speed_km_per_s": 3.3, "median_lifetime_ps": 12, "percent_of_heat_capacity_that_carries_half_the_heat": 1.0}, "frequency_below_which_heat_is_carried_cm-1": {"50%": 60, "90%": 180}, "percent_of_heat_by_frequency_cm-1": {"0 to 25": 12, "25 to 50": 28, "50 to 75": 23, "75 to 100": 13, "100 to 125": 6, "125 to 150": 5, "150 to 175": 3, "175 to 200": 3, "200 to 225": 2, "225 to 250": 2, "over 250": 4}, "percent_of_heat_by_branch": {"1": 19, "2": 37, "3": 20, "4": 7, "5": 2, "6": 2, "7 to 36": 13}, "modes_that_carry_the_most_heat": [{"branch": 2, "at": "q = (1/5, 0, 0)", "equivalent_wavevectors": 2, "frequency_cm-1": 22, "speed_km_per_s": 3.6, "lifetime_ps": 150, "percent_of_heat": 2.8}, {"branch": 2, "at": "q = (0, 1/7, 0)", "equivalent_wavevectors": 2, "frequency_cm-1": 27, "speed_km_per_s": 3.8, "lifetime_ps": 97, "percent_of_heat": 2.6}, {"branch": 2, "at": "q = (0, 0, 1/11)", "equivalent_wavevectors": 2, "frequency_cm-1": 23, "speed_km_per_s": 3.9, "lifetime_ps": 120, "percent_of_heat": 2.5}, {"branch": 3, "at": "q = (0, 1/7, 0)", "equivalent_wavevectors": 2, "frequency_cm-1": 41, "speed_km_per_s": 5.7, "lifetime_ps": 40, "percent_of_heat": 2.3}, {"branch": 2, "at": "q = (1/5, 1/7, 0)", "equivalent_wavevectors": 4, "frequency_cm-1": 35, "speed_km_per_s": 3.7, "lifetime_ps": 59, "percent_of_heat": 2.2}, {"branch": 2, "at": "q = (1/5, 1/7, 1/11)", "equivalent_wavevectors": 8, "frequency_cm-1": 33, "speed_km_per_s": 3.2, "lifetime_ps": 43, "percent_of_heat": 2.1}, {"branch": 2, "at": "q = (1/5, 0, 1/11)", "equivalent_wavevectors": 4, "frequency_cm-1": 26, "speed_km_per_s": 3.6, "lifetime_ps": 66, "percent_of_heat": 2.1}, {"branch": 1, "at": "q = (0, 0, 1/11)", "equivalent_wavevectors": 2, "frequency_cm-1": 21, "speed_km_per_s": 3.6, "lifetime_ps": 110, "percent_of_heat": 2.1}], "heat_capacity_weighted_anharmonic_linewidth_percent_of_frequency": 2.8, "cubic_forces_at_classical_thermal_displacements_percent_of_harmonic": 20, "four_phonon_percent_of_heat_carrying_phonons_scattering": 6, "tunnelling_percent_of_conductivity": 5}, "ground_state": {"method": "r²SCAN", "program": "dft", "energy_above_hull_meV_per_atom": 0, "magnetic_order": "none"}, "notes_on_the_results": {"notes": ["The conductivity would be 7% higher without four-phonon scattering, and 2% lower in the relaxation-time approximation.", "Our own correction for the longest sound waves, which phono3py's mesh samples poorly, gives 12% of the conductivity.", "The grains' walls are taken to scatter every phonon. The conductivity in grains includes 0.33 W/(m K) of tunnelling, which was calculated again with the walls' scattering added to the modes' widths. The values by axis within one grain include tunnelling.", "Tunnelling isn't calculated again for the mean values without four-phonon scattering and with one isotope of each element, but is held at 0.33 W/(m K).", "By the fitted force constants, the lowest optical mode at Γ is 143 cm⁻¹, moving the atoms mostly along a, with 82% of its kinetic energy on Ta; and the lowest mode of the waves that double the cell, at the zone-boundary point q = (1, 0, 0), is 48 cm⁻¹, with 52% of its kinetic energy on Ca, 26% on Ta and 23% on N (21% on N2). A mode can be low because its atoms are heavy, so these shares needn't show which atom is held most loosely.", "A separate calculation of its harmonic spectrum, by frozen waves, found no imaginary mode at its own wavevectors."]}, "run_times": {"this_property": ["Drawing of randomly displaced supercells: 1 s on 4 vCPUs (AMD EPYC).", "r²SCAN single point, 98 runs: from 11 s (36 atoms, 4 k-points) to 30 s (60 atoms, 4 k-points) on 4 vCPUs (AMD EPYC), summing to 32 min.", "r²SCAN single point, 24 runs: from 8 s (48 atoms, 2×2×2 k-mesh) to 20 s (60 atoms, 9 k-points) on 16 vCPUs (AMD EPYC), summing to 4.0 min.", "r²SCAN DFPT permittivity and Born charges with their ground state (12 atoms, 48 k-points, further k-points of its own for the field's response): 10 s on 16 vCPUs (AMD EPYC).", "phono3py and FourPhonon, phonon Boltzmann transport with three-phonon scattering and randomly sampled four-phonon processes, after a fit of force constants to given forces (12 atoms, 770 three-phonon q-points): 5.8 min on 16 vCPUs (AMD EPYC).", "Together these used 4.8 vCPU-hours."]}}